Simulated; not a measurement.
{"formula": "SrMgCo2F8", "space_group": "P2/m", "property": "electric field gradients and quadrupole couplings", "method": {"name": "r²SCAN+U (U = 2.3 eV on Co)", "program": "dft", "known_error": "In our tests on 74 crystals, none a known magnet or with a U, 83 quadrupole couplings lay typically 10% from the measured ones, but small ones can be far off, and in four salts with nearly degenerate d orbitals Fe's Mössbauer splittings were mostly 1.6 to 3 times too large."}, "notes": ["The gradients are for atoms at rest. Vzz is the tensor's principal value of largest size. A coupling is the size of eQVzz/h, for the isotope's tabulated quadrupole moment Q (Stone, IAEA, INDC(NDS)-0833, 2021). A site's number counts its element's sites in the structure's order.", "The gradients are those of the magnetic state, whose order, uneven filling of the orbitals or slight distortion can give a site a gradient or an asymmetry that the structure's symmetry forbids. Where it makes a site's atoms differ, the largest is given. An NQR line leaves out the hyperfine field of that order, which would split it.", "The remaining notes are on the crystal's structure and ground state.", "In our tests on five chlorides and bromides, the gap in r²SCAN with a U was up to 1.5 eV too narrow. We have tested no fluoride, whose gap may be several eV too narrow.", "r²SCAN+U can choose the wrong magnetic order, or give one to a crystal that really has none."], "caution": "Some of these results are doubtful; see the notes after them.", "values": {"sites": {"Sr": {"Vzz_1e21_V_per_m2": 8.33, "asymmetry": 0.37, "isotope": "87Sr", "quadrupole_coupling_size_MHz": 61.4, "highest_NQR_line_MHz": 10.1}, "Mg": {"Vzz_1e21_V_per_m2": 1.1, "asymmetry": 0.32, "isotope": "25Mg", "quadrupole_coupling_size_MHz": 5.3, "highest_NQR_line_MHz": 1.56}, "Co": {"Vzz_1e21_V_per_m2": 7.9, "asymmetry": 0.85, "Vzz_axis": "at 67° to its shortest bond (to F)", "isotope": "59Co", "quadrupole_coupling_size_MHz": 80.2, "highest_NQR_line_MHz": 15.8}, "F1": {"Vzz_1e21_V_per_m2": 6.5, "asymmetry": 0.11}, "F2": {"Vzz_1e21_V_per_m2": -7.79, "asymmetry": 0.17}, "F3": {"Vzz_1e21_V_per_m2": 6.75, "asymmetry": 0.19}}}, "structure": {"cell": {"a": 4.799, "b": 6.686, "c": 4.887, "beta": 92.13}, "sites": [["Sr", "1a", 0, 0, 0], ["Mg", "1b", 0, 0.5, 0], ["Co", "2l", 0.5, 0.2657, 0.5], ["F", "2m", 0.3681, 0, 0.7], ["F", "2n", 0.3136, 0.5, 0.714], ["F", "4o", 0.1864, 0.2878, 0.2207]], "relaxed_in": "r²SCAN+U (U = 2.3 eV on Co)", "starting_structure": "a calculated one from the Alexandria database"}, "ground_state": {"method": "r²SCAN+U", "program": "dft", "energy_above_hull_meV_per_atom": 79, "magnetic_order": "antiferromagnetic"}, "notes_on_the_results": {"notes": ["By Löwdin's projections, Co's d orbitals hold 7.17 electrons, and dxy + dx²−y² − (dxz + dyz)/2 − dz² is +0.17, with z along the axis of Vzz. These counts move charge from anions to cations, so they compare only between sites with like neighbours, and to about 0.03 electron. A positive imbalance makes Vzz more positive, but uneven p orbitals, which aren't counted, often outweigh it.", "Where the asymmetry is near 1, Vzz's sign and axis say little.", "The remaining notes are on the crystal's structure and ground state.", "The electrons with a U may settle in several states, and this is the lowest that a search found in this cell."]}, "run_times": {"this_property": ["r²SCAN+U single point with electric field gradients (24 atoms, 120 k-points, spin-polarised): 25 s on 16 vCPUs (AMD EPYC).", "r²SCAN+U single point (24 atoms, 120 k-points, spin-polarised): 37 s on 16 vCPUs (AMD EPYC).", "Together these used 17 vCPU-minutes."]}}